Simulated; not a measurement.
{"formula": "Au(O2)F4", "space_group": "P-1", "property": "effective masses", "method": {"name": "r²SCAN+rVV10 without spin–orbit coupling or phonons, as the bare bands' conductivity masses, averaged over each edge's carriers at 300 K", "program": "The DFT code and BoltzTraP2 26.3.1", "known_error": "We have no test on magnets or on crystals of molecules, whose masses depend strongly on the functional, and whose real carriers often hop as small polarons."}, "notes": ["A carrier's mass is the harmonic mean over directions.", "The distance to the next band is the least at one k-point, among the states within 0.1 eV of the edge.", "A density-of-states mass is that of one band with both spins which would hold as many carriers.", "The moments are held in their order, which a real crystal may have lost at 300 K. Another order, even of nearly the same energy, can halve or double a heavy mass.", "Coordinates of k are in the reciprocal axes of the conventional cell.", "The remaining notes are on the crystal's structure and ground state.", "The ground state's two gaps alone don't show whether spin–orbit coupling has inverted the bands.", "Where the moments lie on non-metals, the gap in r²SCAN+rVV10 can be far narrower than a hybrid functional's.", "With spin–orbit coupling a gap in r²SCAN+rVV10 is usually too narrow, unless the bands are inverted, so it needn't be nearer the real one than the gap without.", "r²SCAN+rVV10 can choose the wrong magnetic order, or give one to a crystal that really has none."], "caution": "Some of these results are doubtful; see the notes after them.", "structure": {"cell": {"a": 4.012, "b": 4.083, "c": 6.259, "alpha": 78.33, "beta": 83.76, "gamma": 87.34}, "sites": [["Au", "1a", 0, 0, 0], ["O", "2i", 0.38, 0.4298, 0.4987], ["F", "2i", 0.1238, 0.5818, 0.1789], ["F", "2i", 0.3712, 0.9638, 0.7839]], "relaxed_in": "r²SCAN+rVV10", "starting_structure": "a calculated one from the Alexandria database"}, "values": {"electron_mass_mₑ": 2.2, "electron_masses_by_direction_mₑ": {"at 5° from [01−1]": 1.2, "at 19° from a": 2.1, "at 25° from [1−1−1]": 18}, "electron_density_of_states_mass_mₑ": 2.8, "effective_density_of_conduction_states_at_300_K_per_cm3": 1.2e+20, "conduction_bottom_at": "zone-boundary point k = (0, 0.5, 0)", "distance_to_the_next_conduction_band_of_its_spin_eV": 2.62, "distance_to_the_conduction_bottom_of_the_other_spin_eV": 1.11, "hole_mass_mₑ": 2.7, "hole_masses_by_direction_mₑ": {"at 7° from the normal to the ac plane": 1.2, "at 10° from [101]": 5.5, "at 24° from the normal to the bc plane": 9.1}, "hole_density_of_states_mass_mₑ": 5.0, "effective_density_of_valence_states_at_300_K_per_cm3": 2.8e+20, "valence_top_at": "Γ", "distance_to_the_next_valence_band_of_its_spin_eV": 0.08, "distance_to_the_valence_top_of_the_other_spin_eV": 0.1}, "ground_state": {"method": "r²SCAN+rVV10", "program": "dft", "energy_above_hull_meV_per_atom": 10, "magnetic_order": "ferromagnetic", "kind_of_order_is_decided_in_this_method": false}, "notes_on_the_results": {"notes": ["Spin–orbit coupling, which is left out, takes much of r²SCAN+rVV10's gap, so the real masses may be far from these, and even several times lighter.", "HSE06 puts the valence top at zone-boundary point k = (0, 0, 0.5), so the holes' masses may differ from these.", "The gap of these bands, 0.30 eV, is well under HSE06's, 1.21, so their edges may be other states than the real ones, or have other shapes.", "The remaining notes are on the crystal's structure and ground state.", "Started from a learned potential's guess instead, DFT relaxes the crystal into another form, with space group P-1 and 13.50 Å³ per atom, which is 6 meV per atom lower, and which the energy above the hull doesn't count.", "The magnetic order is undecided, since the lowest states are too close to rank with confidence.", "The gap depends on the order: in r²SCAN+rVV10 and on the same k-points, another state, with opposed spins and no net moment, has a gap that is 0.09 eV wider."]}, "run_times": {"this_property": ["r²SCAN+rVV10 single point with band energies, 5 runs (7 atoms, 400 k-points, spin-polarised): from 9 s (bands at 320 k-points) to 23 s (bands at 271 k-points) on 16 vCPUs, summing to 79 s.", "BoltzTraP2, band interpolation and Boltzmann transport (7 atoms, 7 bands, 808 irreducible k-points): 25 s on 4 vCPUs (Intel Xeon).", "Together these used 23 vCPU-minutes."]}}